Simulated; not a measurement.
{"formula": "CaFeSbO5", "space_group": "C2/c", "property": "relaxed structure and formation energy", "method": {"name": "r²SCAN+U (U = 2.5 eV on Fe)", "program": "dft", "known_error": "On oxides and halides with a U in our tests, it missed measured formation enthalpies by 0.03 eV per atom and volumes by 1% on average. Its competing phases and elements may have used one too. Put on one zero, their energies agreed within 0.13 meV per atom in nine of ten, but about one magnetic run in fifty ended in another state."}, "notes": ["A learned potential took the relaxation's first steps, and DFT finished it. No distortion of lower symmetry was looked for, except any that an order of spins or orbitals brings, so the crystal may be unstable against one.", "The values with spin–orbit coupling rest on a further run, with no atom moved and the spins started along c. All the others leave it out.", "The hull is built from a list of measured and predicted phases of these elements, in the same method. Most of those were relaxed by a learned potential and then loosely by DFT, which in a few left the potential's cell as it was.", "The energies of the metals with a U, and of O₂, F₂ and Cl₂, each have a shift that is fitted to measured formation enthalpies.", "A label such as O1 counts that element's sites, in the structure's order.", "The formation energy is relative to fcc Ca, Fe's fitted energy, rhombohedral Sb and O₂'s fitted energy.", "Our list of phases has no other structure of this formula, so none was compared.", "Its gap is called direct or indirect in the zone of the magnetic cell, which is twice as large as the crystal's primitive cell and folds its bands.", "In our tests on oxides, the gap in r²SCAN with a U missed measured ones by 0.5 eV on average, and was about as often too wide as too narrow.", "r²SCAN+U can choose the wrong magnetic order, or give one to a crystal that really has none."], "caution": "Some of these results are doubtful; see the notes after them.", "structure": {"cell": {"a": 6.744, "b": 9.213, "c": 7.348, "beta": 113.82}, "sites": [["Ca", "4e", 0, 0.3315, 0.25], ["Fe", "4e", 0, 0.6838, 0.25], ["Sb", "4a", 0, 0, 0], ["O", "4e", 0, 0.078, 0.25], ["O", "8f", 0.106, 0.1984, 0.6019], ["O", "8f", 0.1929, 0.4495, 0.9229]], "relaxed_in": "r²SCAN+U (U = 2.5 eV on Fe)", "before_relaxation": {"source": "a calculated one from the Alexandria database", "space_group": "C2/c", "cell": {"a": 6.883, "b": 9.308, "c": 7.468, "beta": 114.56}, "sites": [["Ca", "4e", 0, 0.3302, 0.25], ["Fe", "4e", 0, 0.684, 0.25], ["Sb", "4a", 0, 0, 0], ["O", "4e", 0, 0.0783, 0.25], ["O", "8f", 0.1038, 0.1997, 0.6008], ["O", "8f", 0.1932, 0.4515, 0.9182]]}}, "values": {"formation_energy_eV_per_atom": -2.177, "energy_above_hull_meV_per_atom": 42, "band_gap_eV": 2.98, "gap_is_direct": true, "least_direct_gap_eV": 2.98, "density_g_per_cm3": 4.73, "volume_Å3_per_atom": 13.05, "magnetic_order": "antiferromagnetic", "kind_of_order_is_decided_in_this_method": true, "net_moment_μB_per_formula_unit": 0.0, "formation_energy_with_spin_orbit_eV_per_atom": -2.172, "band_gap_with_spin_orbit_eV": 2.98, "dimensions_of_bonding": 3, "is_polar": false, "nearest_neighbours_Å": {"Fe–O": 1.87, "Sb–O": 1.97, "Ca–O": 2.34}, "neighbours": {"Ca": "7 O at 2.34 to 2.68 Å", "Fe": "4 O at 1.87 Å [FeO₄ tetrahedron, angles 98 to 117°]", "Sb": "6 O (4 at 1.97 and 2 at 1.99 Å) [SbO₆ octahedron, angles 83 to 97°]", "O1": "2 Sb at 1.97 Å (137° apart) and 1 Ca at 2.34 Å", "O2": "1 Fe at 1.87 Å, 1 Sb at 1.99 Å (Fe–O–Sb 126°) and 2 Ca at 2.45 and 2.68 Å", "O3": "1 Fe at 1.87 Å, 1 Sb at 1.97 Å (Fe–O–Sb 136°) and 1 Ca at 2.46 Å"}, "shortest_distances_of_other_pairs_Å": {"Ca–Fe": 3.25, "Fe–Sb": 3.44, "Ca–Sb": 3.49, "Sb–Sb": 3.67}, "lowest_mixture_of_other_formulas": [{"formula": "Ca2Sb2O7", "space_group": "Imma", "share_of_atoms": 0.688, "formation_energy_eV_per_atom": -2.454, "structure_is_from": "the Materials Project"}, {"formula": "Fe2O3", "space_group": "R-3c", "share_of_atoms": 0.312, "formation_energy_eV_per_atom": -1.703, "structure_is_from": "the Materials Project"}], "energy_above_that_mixture_meV_per_atom": 42}, "notes_on_the_results": {"notes": ["In a separate calculation of its elastic constants at 0 K, a strain lowered the structure's energy, so it came out mechanically unstable. These values are for it undistorted.", "Through its 7 O, Ca shares edges with 2 Ca, 1 Fe and 4 Sb, and corners with 4 Fe. Through its 4 O, Fe shares an edge with 1 Ca, and corners with 4 Ca and 4 Sb. Through its 6 O, Sb shares edges with 4 Ca, and corners with 4 Fe and 2 Sb (Sb–O–Sb 137°).", "The relaxed crystal is itself among the listed phases, one from Alexandria.", "Occupations of the d shells' natural orbitals, out of 1 for each spin, with U = 2.5 eV on Fe: Fe, majority 1.00 × 2, 0.99 × 3 and minority 0.23, 0.21, 0.19, 0.14, 0.10."]}, "run_times": {"relaxation_and_ground_state": ["The learned potential PET-OMat, first guess at the structure, which DFT may not use (16 atoms): 8 s on 4 vCPUs (Intel Xeon).", "r²SCAN+U single point, 14 runs (spin-polarised): from 8 s (16 atoms, 48 k-points) to 95 s (32 atoms, 96 k-points) on 4 vCPUs, summing to 5.8 min.", "r²SCAN+U single point, 3 runs (32 atoms, 24 k-points, spin-polarised, light settings): 8 to 11 s each on 16 vCPUs, summing to 27 s.", "r²SCAN+U relaxation (16 atoms, 45 k-points, spin-polarised, 6 steps): 1.9 min on 4 vCPUs (AMD EPYC 7571).", "r²SCAN+U single point (16 atoms, 45 k-points, light settings): 12 s on 4 vCPUs (AMD EPYC).", "r²SCAN+U single point with band energies, 2 runs (32 atoms, spin-polarised): 16 s (20 k-points, bands at 11 k-points) and 76 s (96 k-points, bands at 70 k-points) on 16 vCPUs.", "r²SCAN+U single point with band energies (32 atoms, 96 k-points, bands at 5 k-points, spin-polarised): 93 s on 4 vCPUs (Intel Xeon 6975P-C).", "r²SCAN+U+SOC single point with band energies (32 atoms, 20 k-points, bands at 11 k-points): 18 s on one H100 GPU.", "Together these used 70 vCPU-minutes and 18 s of an H100."]}}